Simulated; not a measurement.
{"formula": "TiGe2O6", "space_group": "C2/c", "property": "spin–orbit splittings at the band edges", "method": {"name": "r²SCAN with spin–orbit coupling", "program": "dft", "known_error": "In our tests on 11 semiconductors with no atom heavier than tellurium, r²SCAN's split-off energies were typically 5% under the measured ones (in Carrier and Wei, arXiv:cond-mat/0403409), while its gaps are usually too narrow, and its spin splittings have had only one test against measurement (Sakano et al., arXiv:1205.3005)."}, "notes": ["The bands, and so the gap, were made self-consistent with spin–orbit coupling, with no atom moved.", "The crystal has an inversion, which with time reversal keeps every level twofold, so no band's spins are split.", "Coordinates of k are in the reciprocal axes of the conventional cell.", "The remaining notes are on the crystal's structure and ground state.", "In a wide-gap oxide of Ti, V, Nb, Ta, Mo or W, the gap in r²SCAN is typically 0 to 15% below the measured edge of absorption, by our tests."], "caution": "The crystal's structure or ground state is in some doubt; see the notes after the results.", "structure": {"cell": {"a": 9.968, "b": 8.89, "c": 5.553, "beta": 109.84}, "sites": [["Ti", "4e", 0, 0.1019, 0.25], ["Ge", "8f", 0.2049, 0.4139, 0.257], ["O", "8f", 0.1076, 0.0681, 0.6252], ["O", "8f", 0.1345, 0.5232, 0.4442], ["O", "8f", 0.1418, 0.23, 0.2447]], "relaxed_in": "r²SCAN", "starting_structure": "a calculated one from the Materials Project"}, "values": {"r²SCAN_gap_without_the_coupling_eV": 3.81, "r²SCAN_gap_with_the_coupling_eV": 3.81, "valence_top_at": "zone-boundary point k = (1, 0, 0)", "conduction_bottom_at": "near k = (0, 0.63, 0)", "valence_spin_splitting_meV": 0, "valence_spin_splitting_coefficient_α_eV_Å": 0, "conduction_spin_splitting_meV": 0, "conduction_spin_splitting_coefficient_α_eV_Å": 0}, "ground_state": {"method": "r²SCAN", "program": "dft", "energy_above_hull_meV_per_atom": 51, "magnetic_order": "none"}, "notes_on_the_results": {"notes": ["Without the coupling, neither edge is a threefold level that lies clear of the other bands, so no split-off energy is given.", "The remaining notes are on the crystal's structure and ground state.", "The crystal's relaxation moved far from the starting structure."]}, "run_times": {"this_property": ["r²SCAN+SOC single point with band energies (18 atoms, 36 k-points, with a search for the band edges over many further k-points): 3.1 min on 16 vCPUs (AMD EPYC)."]}}